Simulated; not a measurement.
{"material": "BaTi₀.₂₅Ge₀.₇₅O₃/LaScO₃ on BaTi₀.₂₅Ge₀.₇₅O₃(001)", "family": "junctions of perovskite oxides", "design": {"substrate": "BaTi0.25Ge0.75O3", "face": "001", "first": "BaTi0.25Ge0.75O3", "second": "LaScO3"}, "junction": "BaTi₀.₂₅Ge₀.₇₅O₃/LaScO₃ on BaTi₀.₂₅Ge₀.₇₅O₃(001)", "structure": "perovskite", "substrate": "BaTi₀.₂₅Ge₀.₇₅O₃", "face": "(001)", "method": {"program": "dft", "version": "0.2.0 for most permittivities and relaxations of superlattices", "settings": "PAW at 520 eV. Each layer is relaxed in r²SCAN as a strained bulk crystal. Its band edges are those of a dielectric-dependent hybrid, which is PBE0 with its share of exact exchange set once to the inverse of the layer's electronic permittivity in r²SCAN. r²SCAN adds the shifts from a finer k-mesh and from spin–orbit coupling. The potentials at the atoms of an r²SCAN superlattice line up the two layers, whose middles are held while the interfaces relax, and the barriers are the mean of its two interfaces'."}, "check_against_measurements": {"summary": "The barrier for holes was compared with five measured junctions (Schafranek et al., 2011; Treske et al., 2015; Baniecki et al., 2017; Kim et al., 2019; Hoffmann et al., 2026), which are too few for a verdict. Two of the five are photoemission values that their authors think 0.3 and 0.4 eV too small, and two more junctions were left out since laboratories disagree. Its mean error was 0.58 eV in a value, more than the measured values' mean size of 0.34 eV, and 0.43 eV in a change between two junctions, which beats predicting no change (0.73 eV) only through one of the five. Two barriers calculated as 1.1 eV were measured as 0.16 and 0.30 eV, and one calculated as −0.54 eV as 0.15 eV. HSE06, which hadn't been chosen beforehand, did better on the same five, with 0.37 eV in a value and 0.16 eV in a change. The barrier for electrons did worse than predicting no change, with a mean error of 1.2 eV on six junctions, whose values were derived from valence offsets and gaps, or from tunnelling fits that their authors call underestimates (Kim et al., 2017 and 2019; Cho et al., 2021). Alloys and the gaps are unchecked.", "properties": {"barrier for holes": {"bar": "missed, with too few cases, an error in a change of 0.43 eV, against a bar of 0.35 and 0.73 for predicting no change, and an error in a value of 0.58 eV, against a bar of 0.17", "least_change_taken_as_resolved": "0.75 eV"}}, "failed": {"barrier for electrons": "an error in a change of 0.83 eV, against a bar of 0.13 and 0.27 for predicting no change"}}, "warnings": "An alloy is one small ordered cell, the interfaces are undoped, and the atoms don't vibrate. Whether a layer could be grown, or would relax its strain, separate or take another structure, is untested. Each bulk layer keeps a centre of inversion, so a ferroelectric is calculated unpolarised. The superlattice's free planes can polarise. In five junctions with a titanate, barring their moves in the plane changed the r²SCAN line-up by up to 0.05 eV. Relaxed in the DFT code's r²SCAN, eleven alloys' lattice constants lay from 0.1% below to 0.8% above the interpolated ones, so an alloy's strains can be out by that much. Two B cations in equal amounts are in rock-salt order, whose gap may be far from a random alloy's. The layers share an AO plane at one interface and a BO₂ plane at the other, and the barriers are the mean of the two. Those planes leave no charge even where the cations' valences differ, so any electron gas is left out.", "definitions": "The barrier for electrons is the second layer's conduction edge less the first's, and that for holes is the first's valence edge less the second's. Of the four methods, the last is the result, and the only one that the check against measurements speaks of. The substrate only sets the lattice in the plane. Strain is positive under tension, against a lattice that in an alloy is interpolated linearly between calculated ones.", "barriers_from_the_first_layer_into_the_second_eV": {"r²SCAN": {"electrons": 2.686, "holes": -0.189}, "HSE06": {"electrons": 3.112, "holes": -0.314}, "dielectric-dependent hybrid": {"electrons": 3.156, "holes": -0.175}, "that hybrid with spin–orbit coupling": {"electrons": 3.161, "holes": -0.18}}, "calculated_alignment": "staggered (type II)", "layers": [{"material": "BaTi₀.₂₅Ge₀.₇₅O₃", "is_an_ordered_model_of_an_alloy": true, "strains_along_the_cell_vectors_in_the_plane_percent": [0.0, 0.0], "principal_strains_in_the_plane_percent": [0.0, 0.0], "strain_along_the_growth_percent": -0.16, "mean_bonds_A": {"Ti–O": 2.004, "Ge–O": 1.955}, "mean_B_O_B_angles_degrees": {"in the plane": 180.0, "across the plane": 180.0}, "electronic_permittivity_r2scan": 5.1, "share_of_exact_exchange": 0.196, "orbitals_of_the_edges_r2scan": {"valence": {"O 2p": 1.0}, "conduction": {"O 2s": 0.167, "O 2p": 0.24, "Ti 4s": 0.03, "Ti 3d": 0.019, "Ge 4s": 0.529, "Ba 6s": 0.009}}, "gap_eV": {"r²SCAN": 2.0, "HSE06": 3.026, "dielectric-dependent hybrid": 3.23, "that hybrid with spin–orbit coupling": 3.231}, "structure_before_relaxing_A": {"symbols": ["O", "O", "O", "O", "O", "O", "O", "O", "O", "O", "O", "O", "Ti", "Ge", "Ge", "Ge", "Ba", "Ba", "Ba", "Ba"], "cell": [[5.568, 0.0, 0.0], [0.0, 5.568, 0.0], [0.0, 0.0, 7.874]], "positions": [[1.2528, 1.5312, -0.196859], [4.0368, 1.2528, 0.196859], [1.5312, 4.3152, -0.196859], [4.3152, 4.0368, 0.196859], [0.278388, 0.0, 1.9685], [2.505612, 2.784, 1.9685], [1.2528, 1.5312, 4.133859], [4.0368, 1.2528, 3.740141], [1.5312, 4.3152, 4.133859], [4.3152, 4.0368, 3.740141], [-0.278388, 0.0, 5.9055], [3.062388, 2.784, 5.9055], [0.0, 0.0, 0.0], [2.784, 2.784, 0.0], [0.0, 0.0, 3.937], [2.784, 2.784, 3.937], [2.784, 0.0, 1.9685], [0.0, 2.784, 1.9685], [2.784, 0.0, 5.9055], [0.0, 2.784, 5.9055]]}, "structure_after_relaxing_A": {"symbols": ["O", "O", "O", "O", "O", "O", "O", "O", "O", "O", "O", "O", "Ti", "Ge", "Ge", "Ge", "Ba", "Ba", "Ba", "Ba"], "cell": [[5.568, 0.0, 0.0], [0.0, 5.568, 0.0], [-3e-06, 8e-06, 7.861071]], "positions": [[1.416256, 1.416263, 7.861069], [4.151725, 1.416275, 2e-06], [1.416273, 4.151732, 7.861068], [4.151741, 4.151745, 1e-06], [1e-06, 5e-06, 2.005241], [2.783997, 2.784001, 1.993712], [1.391961, 1.391966, 3.930537], [4.176386, 1.391618, 3.930532], [1.391611, 4.17639, 3.930539], [4.176036, 4.176041, 3.930534], [5.567997, 3e-06, 5.85583], [2.784, 2.784006, 5.867359], [0.0, -0.0, -0.0], [2.784, 2.784, -0.0], [-1e-06, 4e-06, 3.930535], [2.783999, 2.784004, 3.930535], [2.784, 2e-06, 1.987472], [-1e-06, 2.784003, 1.98747], [2.783997, 5e-06, 5.873599], [-2e-06, 2.784004, 5.873601]]}}, {"material": "LaScO₃", "is_an_ordered_model_of_an_alloy": false, "strains_along_the_cell_vectors_in_the_plane_percent": [-2.88, -2.88], "principal_strains_in_the_plane_percent": [-2.88, -2.88], "strain_along_the_growth_percent": 2.49, "mean_bonds_A": {"Sc–O": 2.08}, "mean_B_O_B_angles_degrees": {"in the plane": 147.7, "across the plane": 151.7}, "electronic_permittivity_r2scan": 4.66, "share_of_exact_exchange": 0.215, "orbitals_of_the_edges_r2scan": {"valence": {"O 2p": 0.958, "Sc 3p": 0.005, "La 5p": 0.011, "La 5d": 0.019, "La 4f": 0.006}, "conduction": {"O 2p": 0.029, "Sc 3d": 0.633, "La 5d": 0.12, "La 4f": 0.217}}, "gap_eV": {"r²SCAN": 4.498, "HSE06": 5.824, "dielectric-dependent hybrid": 6.212, "that hybrid with spin–orbit coupling": 6.212}, "structure_before_relaxing_A": {"symbols": ["O", "O", "O", "O", "O", "O", "O", "O", "O", "O", "O", "O", "Sc", "Sc", "Sc", "Sc", "La", "La", "La", "La"], "cell": [[5.568, 0.0, 0.0], [0.0, 5.568, 0.0], [0.0, 0.0, 8.250301]], "positions": [[1.2528, 1.5312, -0.206275], [4.0368, 1.2528, 0.206275], [1.5312, 4.3152, -0.206275], [4.3152, 4.0368, 0.206275], [0.278376, 0.0, 2.062575], [2.505624, 2.784, 2.062575], [1.2528, 1.5312, 4.331426], [4.0368, 1.2528, 3.918876], [1.5312, 4.3152, 4.331426], [4.3152, 4.0368, 3.918876], [-0.278376, 0.0, 6.187726], [3.062376, 2.784, 6.187726], [0.0, 0.0, 0.0], [2.784, 2.784, 0.0], [0.0, 0.0, 4.125151], [2.784, 2.784, 4.125151], [2.784, 0.0, 2.062575], [0.0, 2.784, 2.062575], [2.784, 0.0, 6.187726], [0.0, 2.784, 6.187726]]}, "structure_after_relaxing_A": {"symbols": ["O", "O", "O", "O", "O", "O", "O", "O", "O", "O", "O", "O", "Sc", "Sc", "Sc", "Sc", "La", "La", "La", "La"], "cell": [[5.568, 0.0, 0.0], [0.0, 5.568, 0.0], [0.0, 0.0, 8.309161]], "positions": [[1.124887, 1.661512, 7.884137], [3.908887, 1.122488, 0.425024], [1.659113, 4.445512, 7.884137], [4.443113, 3.906488, 0.425024], [0.506494, 0.130849, 2.07729], [2.277506, 2.914849, 2.07729], [1.124887, 1.661512, 4.579605], [3.908887, 1.122488, 3.729556], [1.659113, 4.445512, 4.579605], [4.443113, 3.906488, 3.729556], [5.061506, -0.130849, 6.231871], [3.290494, 2.653151, 6.231871], [0.0, -0.0, -0.0], [2.784, 2.784, -0.0], [-0.0, -0.0, 4.154581], [2.784, 2.784, 4.154581], [2.847141, -0.20857, 2.07729], [-0.063141, 2.57543, 2.07729], [2.720859, 0.20857, 6.231871], [0.063141, 2.99257, 6.231871]]}}], "superlattice": {"thicknesses_A": {"BaTi₀.₂₅Ge₀.₇₅O₃": 21.6, "LaScO₃": 27.0}, "atoms_held": [1, 3, 6, 8, 11, 14, 17, 20, 23, 26, 29, 31, 34, 36, 39, 42, 45, 48, 51, 53, 56, 59, 63, 66, 70, 73, 76, 79, 82, 85, 89, 92, 95, 98, 102, 105, 108, 111, 115, 118], "structure_before_relaxing_A": {"symbols": ["O", "O", "O", "O", "O", "O", "O", "O", "O", "O", "O", "O", "O", "O", "O", "O", "O", "O", "O", "O", "O", "O", "O", "O", "O", "O", "O", "O", "O", "O", "O", "O", "O", "Ti", "Ti", "Ti", "Ge", "Ge", "Ge", "Ge", "Ge", "Ge", "Ge", "Ge", "Ba", "Ba", "Ba", "Ba", "Ba", "Ba", "Ba", "Ba", "Ba", "Ba", "Ba", "O", "O", "O", "O", "O", "O", "O", "O", "O", "O", "O", "O", "O", "O", "O", "O", "O", "O", "O", "O", "O", "O", "O", "O", "O", "O", "O", "O", "O", "O", "O", "O", "O", "O", "O", "O", "O", "O", "O", "Sc", "Sc", "Sc", "Sc", "Sc", "Sc", "Sc", "Sc", "Sc", "Sc", "Sc", "Sc", "Sc", "La", "La", "La", "La", "La", "La", "La", "La", "La", "La", "La", "La", "La"], "cell": [[5.568, 0.0, 0.0], [0.0, 5.568, 0.0], [-8e-06, 2.2e-05, 48.622718]], "positions": [[1.416259, 1.416255, -2e-06], [1.416256, 1.416263, 7.861069], [1.416253, 1.416271, 15.72214], [4.151722, 1.416283, 7.861073], [4.151719, 1.416291, 15.722144], [1.416276, 4.151724, -3e-06], [1.416273, 4.151732, 7.861068], [1.41627, 4.15174, 15.722139], [4.151738, 4.151753, 7.861072], [4.151735, 4.151761, 15.722143], [1e-06, 5e-06, 2.005241], [-2e-06, 1.3e-05, 9.866312], [5.567995, 2.1e-05, 17.727383], [2.783997, 2.784001, 1.993712], [2.783994, 2.784009, 9.854783], [2.783991, 2.784017, 17.715854], [1.391961, 1.391966, 3.930537], [1.391958, 1.391974, 11.791608], [1.391955, 1.391982, 19.652679], [4.176386, 1.391618, 3.930532], [4.176383, 1.391626, 11.791603], [4.17638, 1.391634, 19.652674], [1.391611, 4.17639, 3.930539], [1.391608, 4.176398, 11.79161], [1.391605, 4.176406, 19.652681], [4.176036, 4.176041, 3.930534], [4.176033, 4.176049, 11.791605], [4.17603, 4.176057, 19.652676], [5.567997, 3e-06, 5.85583], [5.567994, 1.1e-05, 13.716901], [2.784, 2.784006, 5.867359], [2.783997, 2.784014, 13.72843], [2.783994, 2.784022, 21.589501], [-0.0, 0.0, 0.0], [5.567997, 8e-06, 7.861071], [5.567994, 1.6e-05, 15.722142], [2.783997, 2.784008, 7.861071], [2.783994, 2.784016, 15.722142], [-1e-06, 4e-06, 3.930535], [5.567996, 1.2e-05, 11.791606], [5.567993, 2e-05, 19.652677], [2.783999, 2.784004, 3.930535], [2.783996, 2.784012, 11.791606], [2.783993, 2.78402, 19.652677], [2.784, 2e-06, 1.987472], [2.783997, 1e-05, 9.848543], [2.783994, 1.8e-05, 17.709614], [5.567999, 2.784003, 1.98747], [5.567996, 2.784011, 9.848541], [5.567993, 2.784019, 17.709612], [2.783997, 5e-06, 5.873599], [2.783994, 1.3e-05, 13.73467], [5.567998, 2.784004, 5.873601], [5.567995, 2.784012, 13.734672], [5.567992, 2.78402, 21.595743], [1.124879, 1.661534, 23.270211], [1.124879, 1.661534, 31.579372], [1.124879, 1.661534, 39.888533], [3.908879, 1.12251, 24.120259], [3.908879, 1.12251, 32.42942], [3.908879, 1.12251, 40.738581], [3.908887, 1.122488, 0.425024], [1.659105, 4.445534, 23.270211], [1.659105, 4.445534, 31.579372], [1.659105, 4.445534, 39.888533], [4.443105, 3.90651, 24.120259], [4.443105, 3.90651, 32.42942], [4.443105, 3.90651, 40.738581], [4.443113, 3.906488, 0.425024], [0.506486, 0.130871, 25.772525], [0.506486, 0.130871, 34.081686], [0.506486, 0.130871, 42.390847], [2.277498, 2.914871, 25.772525], [2.277498, 2.914871, 34.081686], [2.277498, 2.914871, 42.390847], [1.124879, 1.661534, 28.27484], [1.124879, 1.661534, 36.584001], [1.124879, 1.661534, 44.893162], [3.908879, 1.12251, 27.424791], [3.908879, 1.12251, 35.733952], [3.908879, 1.12251, 44.043113], [1.659105, 4.445534, 28.27484], [1.659105, 4.445534, 36.584001], [1.659105, 4.445534, 44.893162], [4.443105, 3.90651, 27.424791], [4.443105, 3.90651, 35.733952], [4.443105, 3.90651, 44.043113], [5.061498, 5.437173, 21.617945], [5.061498, 5.437173, 29.927106], [5.061498, 5.437173, 38.236267], [5.061498, 5.437173, 46.545428], [3.290486, 2.653173, 29.927106], [3.290486, 2.653173, 38.236267], [3.290486, 2.653173, 46.545428], [5.567992, 2.2e-05, 23.695235], [5.567992, 2.2e-05, 32.004396], [5.567992, 2.2e-05, 40.313557], [2.783992, 2.784022, 23.695235], [2.783992, 2.784022, 32.004396], [2.783992, 2.784022, 40.313557], [2.784, 2.784, -0.0], [5.567992, 2.2e-05, 27.849816], [5.567992, 2.2e-05, 36.158977], [5.567992, 2.2e-05, 44.468138], [2.783992, 2.784022, 27.849816], [2.783992, 2.784022, 36.158977], [2.783992, 2.784022, 44.468138], [2.847133, 5.359452, 25.772525], [2.847133, 5.359452, 34.081686], [2.847133, 5.359452, 42.390847], [5.504851, 2.575452, 25.772525], [5.504851, 2.575452, 34.081686], [5.504851, 2.575452, 42.390847], [2.720851, 0.208592, 21.617945], [2.720851, 0.208592, 29.927106], [2.720851, 0.208592, 38.236267], [2.720851, 0.208592, 46.545428], [0.063133, 2.992592, 29.927106], [0.063133, 2.992592, 38.236267], [0.063133, 2.992592, 46.545428]]}, "structure_after_relaxing_A": {"symbols": ["O", "O", "O", "O", "O", "O", "O", "O", "O", "O", "O", "O", "O", "O", "O", "O", "O", "O", "O", "O", "O", "O", "O", "O", "O", "O", "O", "O", "O", "O", "O", "O", "O", "Ti", "Ti", "Ti", "Ge", "Ge", "Ge", "Ge", "Ge", "Ge", "Ge", "Ge", "Ba", "Ba", "Ba", "Ba", "Ba", "Ba", "Ba", "Ba", "Ba", "Ba", "Ba", "O", "O", "O", "O", "O", "O", "O", "O", "O", "O", "O", "O", "O", "O", "O", "O", "O", "O", "O", "O", "O", "O", "O", "O", "O", "O", "O", "O", "O", "O", "O", "O", "O", "O", "O", "O", "O", "O", "O", "Sc", "Sc", "Sc", "Sc", "Sc", "Sc", "Sc", "Sc", "Sc", "Sc", "Sc", "Sc", "Sc", "La", "La", "La", "La", "La", "La", "La", "La", "La", "La", "La", "La", "La"], "cell": [[5.568, 0.0, 0.0], [0.0, 5.568, 0.0], [-8e-06, 2.2e-05, 48.622718]], "positions": [[1.30121, 1.413262, 48.230156], [1.416256, 1.416263, 7.861069], [1.406432, 1.422507, 15.726321], [4.151722, 1.416283, 7.861073], [4.145576, 1.422535, 15.737442], [1.400228, 4.291186, 48.226245], [1.416273, 4.151732, 7.861068], [1.409426, 4.153396, 15.719629], [4.151738, 4.151753, 7.861072], [4.146932, 4.149878, 15.733316], [0.075171, 0.007041, 1.985674], [5.567998, 1.3e-05, 9.866312], [5.578322, -0.01046, 17.729934], [2.730348, 2.790527, 2.080703], [2.783994, 2.784009, 9.854783], [2.747375, 2.795307, 17.726104], [1.386181, 1.383624, 3.950518], [1.391958, 1.391974, 11.791608], [1.415712, 1.336095, 19.7282], [4.190592, 1.385358, 3.907383], [4.176383, 1.391626, 11.791603], [4.165533, 1.390943, 19.608614], [1.382557, 4.187661, 3.950649], [1.391608, 4.176398, 11.79161], [1.408924, 4.205504, 19.749546], [4.188345, 4.193563, 3.907328], [4.176033, 4.176049, 11.791605], [4.109115, 4.227539, 19.668173], [5.563003, 0.002066, 5.88029], [5.567994, 1.1e-05, 13.716901], [2.792811, 2.78615, 5.858162], [2.783997, 2.784014, 13.72843], [2.856307, 2.695492, 21.492021], [-0.062277, 0.024574, -0.087306], [5.567997, 8e-06, 7.861071], [5.569274, -0.000583, 15.723737], [2.783997, 2.784008, 7.861071], [2.780787, 2.786262, 15.716178], [5.5816, 0.004434, 3.919819], [5.567996, 1.2e-05, 11.791606], [5.544484, 0.017026, 19.664038], [2.76732, 2.788595, 3.938733], [2.783996, 2.784012, 11.791606], [2.801104, 2.800055, 19.651293], [2.794717, 0.006419, 1.989248], [2.783997, 1e-05, 9.848543], [2.77268, 0.006564, 17.703328], [5.55365, 2.789808, 1.990346], [5.567996, 2.784011, 9.848541], [5.566419, 2.79053, 17.729528], [2.789258, 0.002349, 5.873304], [2.783994, 1.3e-05, 13.73467], [5.564117, 2.786121, 5.873195], [5.567995, 2.784012, 13.734672], [5.577419, 2.813506, 21.653569], [1.109706, 1.676463, 23.637227], [1.124879, 1.661534, 31.579372], [1.122648, 1.661273, 39.895484], [3.893184, 1.059451, 23.837799], [3.908879, 1.12251, 32.42942], [3.908273, 1.122823, 40.748779], [4.189507, 1.330041, -0.01481], [1.80219, 4.534774, 23.356185], [1.659105, 4.445534, 31.579372], [1.658569, 4.446304, 39.893879], [4.471742, 3.880716, 24.08256], [4.443105, 3.90651, 32.42942], [4.440605, 3.906889, 40.749819], [4.266802, 4.186129, -0.020449], [0.464917, 0.049978, 25.77663], [0.506486, 0.130871, 34.081686], [0.492457, 0.123449, 42.391689], [2.3586, 2.941323, 25.772528], [2.277498, 2.914871, 34.081686], [2.282639, 2.910468, 42.385738], [1.131274, 1.664972, 28.238098], [1.124879, 1.661534, 36.584001], [1.059697, 1.707429, 44.841629], [3.910978, 1.10929, 27.381581], [3.908879, 1.12251, 35.733952], [3.870042, 1.075766, 44.097891], [1.670439, 4.440391, 28.276847], [1.659105, 4.445534, 36.584001], [1.70934, 4.492294, 44.846244], [4.480513, 3.879986, 27.465449], [4.443105, 3.90651, 35.733952], [4.473818, 3.863672, 44.109845], [5.407911, 5.583537, 21.507166], [5.066397, 5.444716, 29.927235], [5.061498, 5.437173, 38.236267], [5.186001, 5.509149, 46.539175], [3.296409, 2.641374, 29.927336], [3.290486, 2.653173, 38.236267], [3.176083, 2.68654, 46.499536], [5.637786, -0.039051, 23.713642], [5.567992, 2.2e-05, 32.004396], [5.563289, -0.000941, 40.308555], [2.763393, 2.763301, 23.712838], [2.783992, 2.784022, 32.004396], [2.785103, 2.783167, 40.308686], [2.786029, 2.813312, -0.054767], [5.568985, -0.008711, 27.844834], [5.567992, 2.2e-05, 36.158977], [5.586311, -0.014803, 44.453453], [2.814006, 2.788836, 27.848399], [2.783992, 2.784022, 36.158977], [2.755736, 2.767896, 44.454639], [2.861351, 5.380006, 25.687549], [2.847133, 5.359452, 34.081686], [2.841627, 5.353047, 42.395531], [5.563583, 2.57829, 25.772619], [5.504851, 2.575452, 34.081686], [5.503321, 2.569642, 42.400174], [2.795256, 0.072684, 21.579278], [2.723221, 0.204368, 29.917634], [2.720851, 0.208592, 38.236267], [2.758291, 0.126666, 46.558313], [0.073836, 2.991274, 29.908148], [0.063133, 2.992592, 38.236267], [-0.010033, 2.897572, 46.564397]]}}, "run_times": ["r²SCAN relaxation of a strained layer in the DFT code, 4 runs (20 atoms): 34 to 130 s each on 16 vCPUs (AMD EPYC, Intel Xeon).", "r²SCAN bands and permittivity of a strained layer in the DFT code, 2 runs (20 atoms): 59 to 73 s each on 16 vCPUs (AMD EPYC).", "r²SCAN, HSE06, dielectric-dependent hybrid and spin–orbit levels of a strained layer in the DFT code, 2 runs (20 atoms): 91 to 231 s each on 16 vCPUs (AMD EPYC, Intel Xeon).", "r²SCAN relaxation of the superlattice (120 atoms): 367 s on 16 vCPUs (Intel Xeon)."]}